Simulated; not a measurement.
{"formula": "Mg2Pb", "space_group": "Fm-3m", "property": "the elastic constants, and the bulk, shear and Young's moduli", "method": {"name": "small strains, starting from the crystal as relaxed in r²SCAN+D4", "program": "our DFT code", "run_in": "r²SCAN+D4", "as_run": ["Our DFT code strained the relaxed crystal, in r²SCAN+D4."], "in_general": "The cell is strained slightly along each independent direction, its atoms are relaxed, and the elastic constants are read from the stresses, in the ground state's own method and magnetic order. The moduli are Hill's means for a dense polycrystal at 0 K. They say how a perfect crystal gives at first, and nothing of when it yields or breaks. Our DFT code, VASP or ABINIT gives the forces and stresses, and our own scripts fit the constants to them. Outside our DFT code they also relax the atoms, and they correct VASP's stress for its cutoff."}, "notes": ["Our DFT code strained the relaxed crystal, in r²SCAN+D4."], "values": {"bulk_modulus_in_GPa": 43, "shear_modulus_in_GPa": 34, "Young's_modulus_in_GPa": 80}, "structure": {"cell": {"a": 6.806}, "sites": [["Mg", "8c", 0.25, 0.25, 0.25], ["Pb", "4a", 0, 0, 0]], "relaxed_in": "r²SCAN+D4", "starting_structure": "a measured one from the Crystallography Open Database"}, "notes_on_the_results": {"notes": ["Elastic constants in GPa (atoms relaxed under strains of about 1%): C₁₁ = 81.6, C₁₂ = 24.1, C₄₄ = 37.3.", "A polycrystal, by Hill's mean: bulk modulus 43.3 GPa, shear modulus 33.6 GPa, Young's modulus 80.1 GPa, Poisson's ratio 0.19.", "A scan of these strained cells with the program dftd4 found no sharp step in D4."]}, "run_times": {"this_calculation": ["Our DFT code, r²SCAN+D4 relaxation in a fixed cell for the elastic constants, 2 runs (3 atoms, 15×15×15 k-mesh): 11 s (2 steps) and 37 s (3 steps) on 16 vCPUs (Intel Xeon).", "Our DFT code, r²SCAN+D4 relaxation in a fixed cell for the elastic constants (3 atoms, 15×15×15 k-mesh, 1 step): 5 s on 4 vCPUs (AMD EPYC).", "dftd4, D4 dispersion coefficients under strain (3 atoms): 1 s on 4 vCPUs (AMD EPYC).", "Together these used 13 vCPU-minutes."]}}